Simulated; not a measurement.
{"step": "CH2C(C)CHC* → CH2CCHC* + C*", "covered_by": "O*, 10 in the cell, or 9.8 a nm²", "face": "Ru(0001)", "about": "Part of a network of reactions for the thermal atomic layer deposition of Ru on itself. The slab was cut from the crystal at rev-vdW-DF2's lattice (a = 2.711, c = 4.276 Å), and is 6.4 Å thick, with its lowest 50% of atoms held. In rev-vdW-DF2's tests of this slab with Cl, CO and an adatom, a finer k-mesh than the energies' moved an energy of adsorption by up to 0.01 eV (0.5%), a wider cell (where the site was the same) by 0.01 eV (0.6%), and more held layers by 0.07 eV (3.3%), where the percentages are of those energies' mean size.", "method": "Plane-wave PAW DFT in our DFT code. rev-vdW-DF2 made the structures and vibrations, from starts that learned potentials proposed, and r²SCAN+rVV10, optB88-vdW and RPBE are single points on those structures. optB88-vdW is close kin to rev-vdW-DF2, so their agreement shows little. RPBE has no dispersion, so it binds large fragments too weakly, to the slab and to each other. A star marks what is adsorbed. Energies are electronic, with no zero-point energy unless they say so. PET-MAD ran with D3 dispersion. The slab is Ru64, with its lowest 32 atoms held, in a cell of 1.02 nm² by 25 Å, with a dipole correction. Its k-mesh is 2×2 shifted for structures and 3×3 shifted for energies, which are extrapolated from a Gaussian smearing of 0.2 eV. Each energy had a search for lower electronic states. rev-vdW-DF2's also tested for a magnet, and the other methods have spin only where it found one. In a bond or a structure the slab's atoms are marked (s) and the layer's (l), and z is from the slab's highest atom under the layer alone. Atoms count as bonded within 1.22 times the sum of their covalent radii plus 0.1 Å, and hollows of different stacking aren't told apart. Wavenumbers are with the slab held still, so by the reduced mass the stretch of a bond to one of its atoms is too low, by up to about half where that atom is much the lighter. The layer is held still too, so the stretch of a heavy atom's bond to one of its light atoms can be several times too low. The layer's copies are spectators, and whatever the equation names is added to them. Every structure has that same count, which stay whole on the slab but are arranged anew, and its energy is taken against the layer alone, as its own search arranged it, which needn't be the lowest way. What is added can squeeze the spectators into the rest of a small cell, which can cost more than on a wide face at this coverage. Only a metal atom that is added, bare or in a complex, may bond to spectators, and not if one of its ligands is their like. Any other bond to one counts as another species, and so as another step. Whether such a layer would form, or last at a process's temperature, isn't tested here. Each reactant and product is at its lowest found, in a cell of its own with the whole layer.", "the_layer_alone_in_rev-vdW-DF2": {"copies_by_their_bonds": {"O to 3 Ru": 10}}, "search": "The learned potential PET-MAD began 18 scans and 40 guesses with the bonds half made, tried tops in 112 further arrangements of the spectators, and refined the lowest. DFT tried 3 of its lowest paths, and a lower one may exist. Moves between sites, of the spectators too, are taken to be faster than the step.", "known_errors": ["Against 15 barriers of small molecules on Ru, Rh, Ir and NiAl, derived from measurements (three are those of functionals that match molecular beams, one of them RPBE), the mean absolute error was 0.41 eV (46% of the mean size) in rev-vdW-DF2, 0.50 (55%) in r²SCAN+rVV10, 0.35 (39%) in optB88-vdW and 0.16 (18%) in RPBE. On average rev-vdW-DF2 put the 7 from the gas 0.56 eV (77%) too low, the 5 splittings on the surface 0.29 eV (31%) too low and the 3 recombinations 0.28 eV (22%) too high. In rev-vdW-DF2, 29 differences between them of over 0.2 eV (0.87 on average) were 58% off, and 86% had the right sign. So rev-vdW-DF2 missed our pass mark (0.2 eV and 25%, with differences under 50% off and 85% right in sign). RPBE met it. Trends between faces are barely tested. No measured case had a halogen, a precursor or a large ligand, or was on Mo or a silicide.", "That check is of clean faces. Among spectators only two values were checked, water's binding among O on Ru and CO's barrier to burning among O on Rh (with 0.44 of a layer, against the measured 0.5), and the mean absolute error was 0.18 eV (20% of the mean size) in rev-vdW-DF2, 0.33 (37%) in r²SCAN+rVV10, 0.18 (21%) in optB88-vdW and 0.27 (30%) in RPBE. These are too few for a pass.", "A lower arrangement may exist. A fragment that is no step's reactant has seldom had such a start.", "Of 161 random states and tops on covered faces, a search twice as long from another seed found one lower by over 0.1 eV for 29 (18%), by 1.12 eV at most, and only a higher one for 25. It found one for 1 of the 2 that had none.", "In 14 random cases with no spin in the narrower cells, VASP's r²SCAN+rVV10 gave the saddles' heights over their two ends within 0.008 eV of this program's on average (1.0% of their mean size), and 0.04 eV at worst."], "outcome": "The top is a saddle that was converged on DFT's forces, with a negative curvature along its mode. DFT relaxations from its two sides gave the structures before and after it. Those could stop at 0.05 eV/Å, so either may be a shelf and no true minimum.", "top_above_the_reactants_eV": {"covered": {"rev-vdW-DF2": 1.98, "r²SCAN+rVV10": 2.08, "optB88-vdW": 2.03, "RPBE": 2.09, "range": "0.11 eV, 5% of their mean size (0.10 eV without RPBE)"}, "clean": {"rev-vdW-DF2": 1.48, "r²SCAN+rVV10": 1.55, "optB88-vdW": 1.52, "RPBE": 1.54}}, "top_above_the_products_eV": {"covered": {"rev-vdW-DF2": 0.94, "r²SCAN+rVV10": 1.12, "optB88-vdW": 0.93, "RPBE": 0.94, "range": "0.19 eV, 19% of their mean size (0.19 eV without RPBE)"}, "clean": {"rev-vdW-DF2": 1.34, "r²SCAN+rVV10": 1.49, "optB88-vdW": 1.38, "RPBE": 1.36}}, "reaction_energy_eV": {"covered": {"rev-vdW-DF2": 1.04, "r²SCAN+rVV10": 0.96, "optB88-vdW": 1.1, "RPBE": 1.15, "range": "0.19 eV, 18% of their mean size (0.14 eV without RPBE)", "signs": "agree"}, "clean": {"rev-vdW-DF2": 0.15, "r²SCAN+rVV10": 0.06, "optB88-vdW": 0.15, "RPBE": 0.19}}, "rise_of_the_top_from_the_clean_face_eV": {"rev-vdW-DF2": 2.48, "r²SCAN+rVV10": 2.53, "optB88-vdW": 2.48, "RPBE": 2.79, "range": "0.31 eV, 12% of their mean size (0.05 eV without RPBE)", "signs": "agree"}, "rates": {"about": "By transition-state theory, at kT/h over the highest in free energy of the top and the two sides, with no tunnelling, diffusion or count of equivalent paths. Where two fragments meet, a constant is per site, and is to be multiplied by both coverages. The adsorbate's atoms vibrate harmonically on a rigid slab, with imaginary modes and those under 50 cm⁻¹ raised to that, which understates the entropy of what is loosely bound. They leave out the layer's own vibrations and the entropy of its arrangements.", "°C": [200, 300, 400], "forward": {"rev-vdW-DF2_zero_point_change_to_the_top_eV": -0.09, "rev-vdW-DF2_prefactor_over_the_top_at_300_°C_per_s": "6.9e+12", "log10_rate_constant_per_s": {"rev-vdW-DF2": [-7.4, -3.8, -1.3], "r²SCAN+rVV10": [-8.5, -4.7, -2.1], "optB88-vdW": [-7.9, -4.2, -1.6], "RPBE": [-8.6, -4.8, -2.1], "range": [1.2, 1.0, 0.8], "range_without_RPBE": [1.1, 0.9, 0.8]}}, "backward": {"rev-vdW-DF2_zero_point_change_to_the_top_eV": -0.01, "rev-vdW-DF2_prefactor_over_the_top_at_300_°C_per_s": "6.6e+12", "log10_rate_constant_per_s": {"rev-vdW-DF2": [2.9, 4.7, 5.9], "r²SCAN+rVV10": [1.0, 3.1, 4.5], "optB88-vdW": [3.0, 4.8, 6.0], "RPBE": [2.9, 4.7, 5.9], "range": [2.0, 1.7, 1.5], "range_without_RPBE": [2.0, 1.7, 1.5]}}}, "in_rev-vdW-DF2": {"apart": {"CH2C(C)CHC*": "C to 3 Ru (×2); C to 1 Ru (×3)", "C*": "C to 3 Ru", "CH2CCHC*": "C to 3 Ru (×2); C to 1 Ru (×2)"}, "along_the_path": {"before": {"eV_against_the_top_on_the_structures_mesh": -0.79, "parting_C4–C5_Å": 1.49, "bonded": "C to 3 Ru (×2); C to 1 Ru (×3)"}, "top": {"eV_against_the_top_on_the_structures_mesh": 0.0, "parting_C4–C5_Å": 2.03, "bonded": "C to 3 Ru (×2); C to 1 Ru (×2); C to 2 Ru"}, "after": {"eV_against_the_top_on_the_structures_mesh": -0.34, "parting_C4–C5_Å": 2.57, "bonded": "C to 3 Ru (×3); C to 1 Ru (×2)"}}, "at_the_top": {"bonds_to_the_slab_Å": {"C1–Ru(s)": [1.97, 1.99, 2.02], "C2–Ru(s)": [2.19], "C4–Ru(s)": [2.14, 2.47], "C5–Ru(s)": [1.99, 1.99, 2.05], "C6–Ru(s)": [2.29]}, "own_bonds_Å": {"C1–C2": 1.41, "C2–H3": 1.09, "C2–C4": 1.45, "C4–C6": 1.43, "C6–H7": 1.09, "C6–H8": 1.1}, "bader_charge_e": -0.78, "bader_charges_e": {"C1": -0.38, "C2": -0.05, "H3": 0.11, "C4": -0.14, "C5": -0.41, "C6": -0.1, "H7": 0.1, "H8": 0.07}, "work_function_eV": {"the_layer_alone": 6.38, "with_it": 5.78}, "wavenumbers_cm-1": "382i 264 305 331 389 429 494 521 533 570 584 702 725 803 917 952 1065 1139 1269 1339 1413 3005 3059 3117", "to_the_nearest_spectators_Å": ["H7–O(l) 2.11", "C6–O(l) 2.64", "C1–O(l) 2.74"], "structure_Å": "C1 0.00 0.00 1.18; C2 0.25 1.13 1.98; H3 -0.45 1.54 2.72; C4 1.54 1.74 1.75; C5 2.58 0.06 1.29; C6 1.83 3.07 2.20; H7 2.86 3.33 2.44; H8 1.08 3.53 2.85; Ru(s) -0.01 1.51 -0.16; Ru(s) 1.36 -0.85 0.01; Ru(s) -1.37 -0.86 0.06; Ru(s) 2.67 1.52 -0.06; Ru(s) 4.02 -0.82 0.12; Ru(s) 1.39 3.81 0.08; O(l) 4.14 2.30 1.13; O(l) -0.10 4.54 1.16; O(l) -2.74 0.06 1.19"}}, "run_times": ["a search for a fragment's layers with the learned potential PET-MAD (82 atoms): 707 s on 16 vCPUs (AMD EPYC).", "anneals by molecular dynamics, and relaxations with a learned potential, and not DFT (74 atoms): 107 s on one shared H100.", "relaxations with a learned potential, and not DFT (74 atoms): 1 s on one shared H100.", "rev-vdW-DF2 relaxation of a slab in our DFT code, 5 runs (74 atoms): 36 to 86 s each on 16 vCPUs (AMD EPYC, Intel Xeon).", "rev-vdW-DF2 single point on a slab in our DFT code, with a search for lower electronic states, 4 runs (74 to 82 atoms): 19 to 323 s each on 16 vCPUs (AMD EPYC).", "a search for a fragment's poses with the learned potential PET-MAD (72 atoms): 352 s on 16 vCPUs (AMD EPYC).", "a search for a step's saddles with the learned potential PET-MAD, 2 runs (72 to 82 atoms): 366 to 1,779 s each on 16 vCPUs (AMD EPYC, Intel Xeon).", "a search for a fragment's poses among spectators with the learned potential PET-MAD (82 atoms): 288 s on 16 vCPUs (AMD EPYC).", "rev-vdW-DF2 search for a saddle and its ends in our DFT code, with the learned potential PET-MAD choosing the steps (82 atoms): 1,235 s on 16 vCPUs (Intel Xeon).", "r²SCAN+rVV10 single point on a slab in our DFT code, with a search for lower electronic states, 2 runs (74 to 82 atoms): 116 to 146 s each on 16 vCPUs (AMD EPYC).", "optB88-vdW single point on a slab in our DFT code, with a search for lower electronic states, 2 runs (74 to 82 atoms): 38 to 63 s each on 16 vCPUs (AMD EPYC).", "RPBE single point on a slab in our DFT code, with a search for lower electronic states, 2 runs (74 to 82 atoms): 33 to 46 s each on 16 vCPUs (AMD EPYC).", "rev-vdW-DF2 force constants of an adsorbate by finite differences in our DFT code, 2 runs (82 atoms): 388 to 389 s each on 16 vCPUs (AMD EPYC)."]}